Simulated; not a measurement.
{"property": "hyperfine couplings of a paramagnetic defect, as ESR and ENDOR would see them", "host": "α-quartz SiO₂", "formula": "SiO2", "defect": "Mg on a site of Si next to N on a site of O", "symbol": "Mg_Si–N_O", "charge": 0, "spin_S": "1/2", "method": "Every coupling is calculated by DFT, and not measured, in the plane-wave PAW program VASP 6.6.1 (a patched build), with the tensors as in Szász, Hornos, Marsman and Gali (Phys. Rev. B 88, 075202). Each is under its method's name: the screened hybrid HSE06; DD-PBE0, an unscreened hybrid with a share of 1/ε∞ = 0.417 of exact exchange (with ε∞ from r²SCAN in our DFT code); the meta-GGA r²SCAN; or the GGA PBEsol. With less exact exchange a trapped carrier tends to spread further. The cell has 144 sites, on r²SCAN's lattice from our DFT code, with the Γ point alone, a cutoff of 405 eV and the PAW files Mg_pv, N, O and Si_GW. The starting structure and the spin came from an earlier search over sites, shapes and spins, in r²SCAN and HSE06 in our DFT code. HSE06 relaxed it at that spin, aiming at forces under 0.05 eV/Å. Each method was then made self-consistent at that one structure and spin, from HSE06's orbitals. The contact term includes VASP's perturbative term for the core's polarisation at N and O, which VASP finds with a GGA's potential in every method. It leaves out the frozen core's polarisation at Mg and Si. The calculation is scalar-relativistic, with no spin–orbit coupling, and so has no g shift and no orbital term. It has no vibrations either. Nuclear spins, moments and abundances are from EasySpin's table, after Stone (IAEA INDC(NDS)-0658 and 0650).", "lab_check": "For nuclei other than transition-metal guests' own, the method passed its check against 73 measured couplings of 45 centres: HSE06's median error in a coupling's size was 7%, with 65 within 30%. DD-PBE0's was 7%, r²SCAN's 10% and PBEsol's 19%. HSE06's median error in 16 measured quadrupole couplings' sizes was 8%, and 58 of 71 centres had the point group of their source's model. Signs weren't checked, and many of the measured values were read from abstracts or from others' tables. Another 8 measured centres have no finished calculation.", "known_error": "In tests in HSE06 on a few centres, the largest coupling of the atom with the most spin changed by up to 7% in a cell twice as large (5 centres, in SiC, AlN, Si₃N₄ and HfO₂), by up to 3% with a higher cutoff and finer grids (9 centres), and by under 1% when relaxed further (10). In the first two of those tests, weaker couplings changed by up to 11% and 6%. All of those were at the Γ point. For five more centres in smaller cells of InGaZnO₄, In₂O₃ and ZnO, three of them at a mean-value point, the higher cutoff and finer grids changed none by over 4%. In narrower gaps the spin reaches further, and the errors are larger: for Se⁺ in Si, in PBEsol, 512 sites on a mesh changed the nearest Si's coupling by about 20%, and a weaker one by over a factor of two. Each PAW file was tested on a few small radicals or free ions, against all-electron X2C in PySCF in the same functional, with the coupling's operator by our own code. Each isotope below has VASP's error in a for the worst test with s-like spin, and for the worst with pure p or d spin, whose a comes from polarisation alone, where there was such a test. Those errors are percentages of the all-electron HSE06 value, and a positive one lies on the side away from zero. With p or d spin, much of r²SCAN's and PBEsol's difference from HSE06 in a is this error in the core's treatment, so b and the atoms' spins compare the functionals more fairly. The field gradients weren't tested in that way. Quadrupole couplings of B, Zn, Ga, Ge and In may be somewhat off. Searching 61 defects again, with three times the random moves, found a lower state at 7 of their 183 stable charges (4%).", "definitions": "Couplings are for H = S·A·I, with the state's whole spin S, and include the sign of the isotope's magnetic moment. The isotropic part a is the contact term. The axial part b is half of the dipolar principal value of largest size, so an axial tensor has a + 2b along its axis and a − b across it. At g = 2, 28.0 MHz splits a line by 1 mT. Vzz is the electric field gradient's principal value of largest size, and η is |Vxx − Vyy|/|Vzz|. In the methods other than HSE06, b and Vzz are from the principal values whose axes lie nearest to HSE06's. An atom's spin is the net spin, in electrons, of all the space that is nearer to it than to any other atom, so a vacancy's is shared among its neighbours. The parts by angular momentum are those within its PAW sphere, which misses much of a diffuse orbital and can take in some of a neighbour's. Places are in Å from the defect's middle. They and the axes are in the Cartesian frame of the primitive cell below. A small v is a vacancy.", "structure_in_HSE06": {"in_words": "One Mg lies between the sites, with 3 O at 1.84 to 2.30 Å and 1 N at 2.10 Å. One N lies between the sites, with 1 O at 1.34 Å, 1 Si at 1.79 Å and 1 Mg at 2.10 Å. A 2-fold site of O is empty, 1.72 Å from the Mg and 1.08 Å from the N. A 4-fold site of Si is empty, 1.27 Å from the Mg and 1.27 Å from the N. The two empty sites are 1.61 Å apart. Those two atoms are 2.10 Å apart.", "atoms_as_element_x_y_z_spin": ["Mg 0.31 0.22 1.10 0.00", "N -0.08 -0.21 -0.92 0.72", "O -0.04 -1.48 -1.37 0.21", "Si -1.15 0.98 -1.72 0.01", "O -0.88 -1.07 1.67 0.02", "O -1.70 1.92 -0.53 0.01", "O 2.05 -0.36 0.90 0.00", "O -2.79 4.41 -0.79 0.00"]}, "spin_on_all_atoms_by_element": {"HSE06": {"Mg": 0.0, "N": 0.72, "O": 0.26, "Si": 0.02}, "DD-PBE0": {"Mg": 0.0, "N": 0.75, "O": 0.23, "Si": 0.02}, "r²SCAN": {"Mg": 0.0, "N": 0.71, "O": 0.27, "Si": 0.02}, "PBEsol": {"Mg": 0.0, "N": 0.65, "O": 0.32, "Si": 0.03}}, "isotopes": {"¹⁴N": {"I": "1", "γ/2π_MHz/T": 3.078, "Q_barn": 0.02044, "natural_abundance_percent": 99.632, "tests_on_radicals": {"with s-like spin": {"all_electron_a_in_HSE06_MHz": 127, "VASP's_error_percent": {"HSE06": 2, "r²SCAN": 13, "PBEsol": 5}}, "with pure p spin": {"all_electron_a_in_HSE06_MHz": 26.2, "VASP's_error_percent": {"HSE06": 6, "r²SCAN": 67, "PBEsol": 22}}, "VASP's_error_in_b_in_HSE06_percent": 3}}, "²⁵Mg": {"I": "5/2", "γ/2π_MHz/T": -2.608, "Q_barn": 0.199, "natural_abundance_percent": 10.0, "tests_on_radicals": {"with s-like spin": {"all_electron_a_in_HSE06_MHz": -177, "VASP's_error_percent": {"HSE06": 0, "r²SCAN": -6, "PBEsol": 0}}, "VASP's_error_in_b_in_HSE06_percent": 1}}, "¹⁷O": {"I": "5/2", "γ/2π_MHz/T": -5.774, "Q_barn": -0.0256, "natural_abundance_percent": 0.038, "tests_on_radicals": {"with s-like spin": {"all_electron_a_in_HSE06_MHz": -275, "VASP's_error_percent": {"HSE06": 3, "r²SCAN": 15, "PBEsol": 6}}, "with pure p spin": {"all_electron_a_in_HSE06_MHz": -58.8, "VASP's_error_percent": {"HSE06": 5, "r²SCAN": 69, "PBEsol": 19}}, "VASP's_error_in_b_in_HSE06_percent": 2}}, "²⁹Si": {"I": "1/2", "γ/2π_MHz/T": -8.465, "natural_abundance_percent": 4.6832, "tests_on_radicals": {"with s-like spin": {"all_electron_a_in_HSE06_MHz": -416, "VASP's_error_percent": {"HSE06": 1, "r²SCAN": -5, "PBEsol": 2}}, "with pure p spin": {"all_electron_a_in_HSE06_MHz": -145, "VASP's_error_percent": {"HSE06": 3, "r²SCAN": -15, "PBEsol": 8}}, "VASP's_error_in_b_in_HSE06_percent": -1}}}, "about_the_shells": "No symmetry was imposed on the runs. The approximate point group has those of the crystal's operations that keep the nearby atoms within 0.07 Å (0.2 Å in a flexible network, if its bonds match), and the main spins and their couplings within 15%, in HSE06 or on a mesh if one was run. Spins and tensors are averaged over it, since the supercell and its k-point often have less symmetry than the defect. Where they split like nuclei by more than that, the group found is too low. A shell is the nuclei of one element that lie about as far from the defect's middle and whose principal values match within about 5% of the largest, by symmetry or by chance. Its values are their mean, and its place, neighbours and axis are those of one of them. Only the defect's own atoms, those with the most spin and the most strongly coupled are given, and none that lies nearly as close to the defect's image in the next cell. The values are for one frozen structure, whose spin can be gathered on fewer atoms than ESR finds. A real centre that hops or tunnels between like distortions shows their average, and one on another of the host's sites may differ.", "approximate_point_group": "C1", "shells": [{"nucleus": "¹⁴N", "count": 1, "role": "the defect's own and the one with the most spin in HSE06", "place_Å": "-0.08 -0.21 -0.92", "neighbours": "1 O at 1.34 Å, 1 Si at 1.79 Å and 1 Mg at 2.10 Å", "spin_on_each_atom": {"HSE06": 0.718, "DD-PBE0": 0.752, "r²SCAN": 0.709, "PBEsol": 0.651}, "spin_in_its_sphere_in_HSE06": {"s": 0.021, "p": 0.478}, "isotropic_a_MHz": {"HSE06": 33.2, "DD-PBE0": 41.6, "r²SCAN": 55.2, "PBEsol": 19.4}, "core's_part_of_a_in_HSE06_MHz": -37.1, "axial_b_MHz": {"HSE06": 38.0, "DD-PBE0": 39.7, "r²SCAN": 38.5, "PBEsol": 33.9}, "principal_values_in_HSE06_MHz": [109, -5.82, -3.8], "axis_of_b_in_HSE06": "0.80 0.29 -0.53", "quadrupole_coupling_eQVzz/h_MHz": {"HSE06": -6.32, "DD-PBE0": -6.5, "r²SCAN": -6.37, "PBEsol": -5.88}, "η_in_HSE06": 0.73}, {"nucleus": "²⁵Mg", "count": 1, "role": "the defect's own", "place_Å": "0.31 0.22 1.10", "from_the_nearest_atom_with_the_most_spin_Å": 2.1, "neighbours": "3 O at 1.84 to 2.30 Å and 1 N at 2.10 Å", "spin_on_each_atom": {"HSE06": 0.0, "DD-PBE0": 0.0, "r²SCAN": -0.001, "PBEsol": 0.001}, "spin_in_its_sphere_in_HSE06": {"s": -0.001, "p": -0.001}, "isotropic_a_MHz": {"HSE06": 2.56, "DD-PBE0": 2.74, "r²SCAN": 2.89, "PBEsol": 2.49}, "axial_b_MHz": {"HSE06": -0.34, "DD-PBE0": -0.34, "r²SCAN": -0.31, "PBEsol": -0.33}, "principal_values_in_HSE06_MHz": [2.95, 2.86, 1.88], "axis_of_b_in_HSE06": "0.38 0.35 0.85", "quadrupole_coupling_eQVzz/h_MHz": {"HSE06": -21.4, "DD-PBE0": -21.5, "r²SCAN": -21.2, "PBEsol": -20.3}, "η_in_HSE06": 0.2}, {"nucleus": "¹⁷O", "count": 1, "place_Å": "-0.04 -1.48 -1.37", "from_the_nearest_atom_with_the_most_spin_Å": 1.34, "neighbours": "1 N at 1.34 Å and 1 Si at 1.71 Å", "spin_on_each_atom": {"HSE06": 0.205, "DD-PBE0": 0.187, "r²SCAN": 0.206, "PBEsol": 0.228}, "spin_in_its_sphere_in_HSE06": {"s": 0.004, "p": 0.164}, "isotropic_a_MHz": {"HSE06": -28.7, "DD-PBE0": -34.4, "r²SCAN": -41.8, "PBEsol": -15.9}, "core's_part_of_a_in_HSE06_MHz": 30.1, "axial_b_MHz": {"HSE06": -38.1, "DD-PBE0": -36.1, "r²SCAN": -37.6, "PBEsol": -39.5}, "principal_values_in_HSE06_MHz": [-105, 10.4, 8.41], "axis_of_b_in_HSE06": "0.74 0.36 -0.57", "quadrupole_coupling_eQVzz/h_MHz": {"HSE06": -12.6, "DD-PBE0": -13.0, "r²SCAN": -12.6, "PBEsol": -11.8}, "η_in_HSE06": 0.44}, {"nucleus": "²⁹Si", "count": 1, "place_Å": "-1.15 0.98 -1.72", "from_the_nearest_atom_with_the_most_spin_Å": 1.79, "neighbours": "3 O at 1.59 to 1.62 Å and 1 N at 1.79 Å", "spin_on_each_atom": {"HSE06": 0.012, "DD-PBE0": 0.01, "r²SCAN": 0.009, "PBEsol": 0.015}, "spin_in_its_sphere_in_HSE06": {"s": -0.004, "p": -0.003, "d": 0.006}, "isotropic_a_MHz": {"HSE06": 33.1, "DD-PBE0": 37.9, "r²SCAN": 34.7, "PBEsol": 28.5}, "axial_b_MHz": {"HSE06": -1.34, "DD-PBE0": -1.38, "r²SCAN": -1.37, "PBEsol": -1.42}, "principal_values_in_HSE06_MHz": [34.7, 34.3, 30.5], "axis_of_b_in_HSE06": "-0.59 -0.41 0.69"}, {"nucleus": "¹⁷O", "count": 1, "place_Å": "-0.27 1.89 -2.71", "from_the_nearest_atom_with_the_most_spin_Å": 2.76, "neighbours": "2 Si at 1.60 to 1.62 Å", "spin_on_each_atom": {"HSE06": 0.013, "DD-PBE0": 0.012, "r²SCAN": 0.015, "PBEsol": 0.018}, "spin_in_its_sphere_in_HSE06": {"s": 0.001, "p": 0.01}, "isotropic_a_MHz": {"HSE06": -9.29, "DD-PBE0": -8.9, "r²SCAN": -10.8, "PBEsol": -9.97}, "core's_part_of_a_in_HSE06_MHz": 1.54, "axial_b_MHz": {"HSE06": -2.35, "DD-PBE0": -2.13, "r²SCAN": -2.73, "PBEsol": -2.86}, "principal_values_in_HSE06_MHz": [-14.0, -7.02, -6.86], "axis_of_b_in_HSE06": "-0.53 0.67 -0.52", "quadrupole_coupling_eQVzz/h_MHz": {"HSE06": -5.65, "DD-PBE0": -5.76, "r²SCAN": -5.38, "PBEsol": -5.32}, "η_in_HSE06": 0.09}, {"nucleus": "¹⁷O", "count": 1, "place_Å": "-0.88 -1.07 1.67", "from_the_nearest_atom_with_the_most_spin_Å": 2.85, "neighbours": "1 Si at 1.56 Å and 1 Mg at 1.85 Å", "spin_on_each_atom": {"HSE06": 0.015, "DD-PBE0": 0.012, "r²SCAN": 0.021, "PBEsol": 0.03}, "spin_in_its_sphere_in_HSE06": {"s": 0.001, "p": 0.013}, "isotropic_a_MHz": {"HSE06": -3.21, "DD-PBE0": -3.49, "r²SCAN": -4.46, "PBEsol": -2.52}, "core's_part_of_a_in_HSE06_MHz": 2.19, "axial_b_MHz": {"HSE06": -2.93, "DD-PBE0": -2.4, "r²SCAN": -3.9, "PBEsol": -4.95}, "principal_values_in_HSE06_MHz": [-9.07, -0.35, -0.2], "axis_of_b_in_HSE06": "0.01 -0.46 0.89", "quadrupole_coupling_eQVzz/h_MHz": {"HSE06": -2.42, "DD-PBE0": -2.5, "r²SCAN": -2.16, "PBEsol": -2.12}, "η_in_HSE06": 0.48}, {"nucleus": "²⁹Si", "count": 1, "place_Å": "1.07 -2.76 -1.56", "from_the_nearest_atom_with_the_most_spin_Å": 2.87, "neighbours": "4 O at 1.60 to 1.71 Å", "spin_on_each_atom": {"HSE06": 0.007, "DD-PBE0": 0.006, "r²SCAN": 0.007, "PBEsol": 0.009}, "spin_in_its_sphere_in_HSE06": {"p": 0.002, "d": 0.004}, "isotropic_a_MHz": {"HSE06": -3.8, "DD-PBE0": -3.0, "r²SCAN": -3.01, "PBEsol": -4.29}, "axial_b_MHz": {"HSE06": -2.09, "DD-PBE0": -1.97, "r²SCAN": -2.11, "PBEsol": -2.22}, "principal_values_in_HSE06_MHz": [-7.99, -1.94, -1.48], "axis_of_b_in_HSE06": "-0.31 0.94 -0.15"}, {"nucleus": "¹⁷O", "count": 1, "place_Å": "-1.70 1.92 -0.53", "from_the_nearest_atom_with_the_most_spin_Å": 2.71, "neighbours": "2 Si at 1.62 to 1.64 Å", "spin_on_each_atom": {"HSE06": 0.006, "DD-PBE0": 0.005, "r²SCAN": 0.006, "PBEsol": 0.008}, "spin_in_its_sphere_in_HSE06": {"p": 0.004}, "isotropic_a_MHz": {"HSE06": -3.97, "DD-PBE0": -3.64, "r²SCAN": -4.19, "PBEsol": -4.47}, "core's_part_of_a_in_HSE06_MHz": 0.63, "axial_b_MHz": {"HSE06": -1.27, "DD-PBE0": -1.19, "r²SCAN": -1.45, "PBEsol": -1.45}, "principal_values_in_HSE06_MHz": [-6.5, -2.96, -2.44], "axis_of_b_in_HSE06": "-0.06 0.95 -0.29", "quadrupole_coupling_eQVzz/h_MHz": {"HSE06": -5.91, "DD-PBE0": -6.01, "r²SCAN": -5.63, "PBEsol": -5.59}, "η_in_HSE06": 0.31}], "agreement_between_methods": {"about": "Each is against HSE06. The overlap is 1 − Σ|s − s′|/Σ(|s| + |s′|) over all atoms, and is 1 where their spins are the same. The counts and the mean are over the shells above that have a principal value of 5 MHz or more in HSE06, and the mean is of the changes' sizes, in the principal value whose axis lies nearest to that of HSE06's largest.", "DD-PBE0": {"overlap_of_the_atoms'_spins": 0.97, "shells_with_the_same_sign_of_a": "7 of 7", "same_strongest_shell": true, "mean_change_in_the_largest_principal_value_percent": 9}, "r²SCAN": {"overlap_of_the_atoms'_spins": 0.99, "shells_with_the_same_sign_of_a": "7 of 7", "same_strongest_shell": true, "mean_change_in_the_largest_principal_value_percent": 15}, "PBEsol": {"overlap_of_the_atoms'_spins": 0.93, "shells_with_the_same_sign_of_a": "7 of 7", "same_strongest_shell": false, "mean_change_in_the_largest_principal_value_percent": 16}}, "host_crystal": {"space_group": "P3_221", "primitive_cell_Å": ["4.9192 0.0000 0.0000", "-2.4596 4.2602 0.0000", "0.0000 0.0000 5.4160"], "supercell_matrix": [[-2, 1, 0], [-2, -3, 0], [2, 1, 2]], "nearest_image_Å": 13}, "run_times": ["a rough start in PBEsol or PBEsol+U, an HSE06 relaxation, and the couplings in HSE06 and then in the three other methods, in VASP (144 atoms): 5,300 s on 16 vCPUs (AMD EPYC)."]}